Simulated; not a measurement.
{"formula": "SrCu5", "space_group": "P6/mmm", "property": "phonon-limited electrical resistivity", "method": {"name": "Harmonic phonons and their coupling to the electrons by linear response in r²SCAN, without spin–orbit coupling, and then the Boltzmann equation, whose result our own script scales to the converged plasma energy", "program": "dft", "known_error": "In our tests it gave 0.35 to 1.6 times the measured resistivities of 37 compounds, and typically 0.85 times."}, "notes": ["The mesh of phonons stands for a supercell 12 Å wide. The electrons' smearing of 0.4 eV, with which the phonons were calculated, can hide a weak charge-density wave. For the sums over the Fermi surface, the phonons and their coupling were interpolated onto a much denser mesh.", "The resistivity that is given without an axis is the inverse of the conductivity's mean over directions, the mean free path is a mean too, and the plasma energy a root mean square.", "In our tests on 20 superconductors, λ in r²SCAN was typically 1.5 times the value inferred from experiment."], "structure": {"cell": {"a": 5.222, "c": 3.979}, "sites": [["Sr", "1a", 0, 0, 0], ["Cu", "2c", "1/3", "2/3", 0], ["Cu", "3g", 0.5, 0, 0.5]], "relaxed_in": "r²SCAN", "starting_structure": "a measured one from the Crystallography Open Database"}, "values": {"resistivity_300K_microohm_cm": 10, "resistivity_by_axis_300K_microohm_cm": {"a": 14, "c": 6.8}, "resistivity_rise_300K_percent_per_K": 0.35, "resistivity_77K_microohm_cm": 1.8, "resistivity_of_8nm_wire_along_best_of_three_axes_300K_microohm_cm": 13, "current_weighted_mean_free_path_300K_nm": 12, "drude_lifetime_300K_fs": 14, "electronic_thermal_conductivity_by_wiedemann_franz_300K_W_per_m_K": 71, "plasma_energy_eV": 5.9, "plasma_energy_by_axis_eV": {"a": 4.8, "c": 7.5}, "root_mean_square_fermi_speed_1e6_m_per_s": 0.67, "states_of_both_spins_at_fermi_level_per_eV_per_atom": 0.45, "electron_phonon_coupling_lambda": 0.29, "transport_electron_phonon_coupling": 0.3, "phonon_energy_below_which_half_of_the_transport_coupling_lies_meV": 15, "phonon_energy_below_which_half_of_the_resistivity_at_77K_lies_meV": 13}, "ground_state": {"method": "r²SCAN", "program": "dft", "energy_above_hull_meV_per_atom": 0, "magnetic_order": "none"}, "notes_on_the_results": {"notes": ["In μΩ cm, the resistivity is 1207 times the transport coupling, λ_tr, over the square of the plasma energy in eV, times 0.97 for how fully 300 K excites the phonons, and times 1.01 for the rest: the current favours the states that scatter least, and the bands change within kT of the Fermi level. The rise with temperature and the value at 77 K are by Ziman's formula, which at 77 K lay 10 to 80% above the full Boltzmann equation in our tests.", "The wire is a square one along c, the best of three directions at right angles, whose walls scatter every electron diffusely. Wires in other directions may differ: in our two tests on cubic metals, they gave up to 7% more in NiAl, and about twice as much in ReO₃.", "The mean free path isn't scaled to the converged plasma energy, and its convergence with the mesh for the Fermi surface wasn't checked. With an eighth of the points on the mesh for the Fermi surface, the resistivity comes out 7% higher, and changes by up to 12% along single directions, and the wire's differs by 2%. That is usually mostly the coarser mesh's own error, and no error bar. The full mesh's density of states is within 3% of the converged one. The phonons' own mesh wasn't refined. The phonons were calculated directly at none of the wavevectors that would double the primitive cell, so an instability there could be missed."]}, "run_times": {"this_property": ["r²SCAN single point, 2 runs (6 atoms): 5 s (150 k-points) and 11 s (1,300 k-points) on 4 vCPUs (AMD EPYC).", "r²SCAN relaxation (6 atoms, 490 k-points, 4 steps): 9 s on 4 vCPUs (AMD EPYC).", "r²SCAN DFPT electron–phonon coupling with its ground state, Boltzmann resistivity and Eliashberg equations (6 atoms, 9×9×9 k-mesh, 3×3×3 q-mesh, 22×22×22 fine k- and q-mesh): 67 min on 60 vCPUs (Intel Xeon).", "Together these used 67 vCPU-hours."]}}